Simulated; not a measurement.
{"material": "Pnma LaYO₃(110) on monolayer WSe₂", "what": "A dielectric film's permittivity, and the inverse capacitance of its ideal interface, calculated in r²SCAN+rVV10", "check_against_measurements": "The interface capacitance from this method failed its check against measurements, so it is only an ideal, abrupt interface's and shouldn't be taken for a real device's. On six measured capacitors it did worse than guessing, being about 60 m²/F too low for two of amorphous Al₂O₃, for which sapphire stood in, and from 7 too low to 9 too high for the others. The permittivities were far better than guessing, but also missed the bars that were set beforehand: the static one through a few crystals with soft modes, and the electronic one narrowly.", "cell": {"method": "Both lattices are from r²SCAN+rVV10 in VASP, and the channel is strained to fit the film. This is the pair's smallest fit, whose faces needn't be those that would grow. The learned potential PET-MAD, with D3's dispersion, relaxed 32 placings and chose the endings and how the two lie, on a thicker channel that was then cut to one layer. r²SCAN+rVV10 in our DFT code then relaxed the stack to 0.01 eV/Å, within any symmetry that it nearly had, and with the channel's furthest plane of atoms held where that potential left it. The DFT runs have no spin. It wasn't searched for unstable modes, and nothing tests whether the two would react.", "film": {"bulk_lattice_lengths_A": [6.075, 8.487, 5.868], "atoms": 200, "thickness_between_outer_atoms_A": 24.5, "plane_at_the_interface_before_relaxing": "2 O and 2 La"}, "channel": {"bulk_lattice_lengths_A": [3.299, 3.299, 13.083], "atoms": 39, "thickness_between_outer_atoms_A": 3.4, "plane_at_the_interface_before_relaxing": "13 Se", "strain_in_the_plane": "+1.3% and −1.4%"}, "shortest_distance_across": "3.14 Å, from the channel's Se to the film's O"}, "warnings": ["The film meets the channel with a bare cut of its crystal, whose atoms lack neighbours. A real, passivated face may lie further off, and each Å of vacuum adds 11.3 m²/F."], "definitions": "The permittivity is along the film's normal. For a film of thickness t, 1/C per area is t/(ε ε₀) plus this one interface's inverse capacitance, and a capacitor's other interface adds its own. t counts from where the film would begin if all its atoms had the density of its middle, and each Å by which that plane is moved into the film adds 11.29/ε m²/F. A negative value only means that the film acts thinner than t. The added oxide thickness is the same quantity in Å of SiO₂. The channel's quantum capacitance is left out, and is a further term in series, which can be far larger. Here t counts from 2.54 Å above the channel's highest atom. Our DFT code's own output counts t from the input's dielectric_boundary, midway between the two sides, so it prints another value.", "with_relaxed_ions": {"method": "r²SCAN+rVV10, on 3×3 k-points with 0.026 eV of Fermi–Dirac smearing. A charged sheet over the film draws in 3×10¹² electrons per cm², and the values come from a straight line through the potential's change in the film. The ions relax in its field, at 0 K, with the film free along its normal and in shear but clamped in its plane. Constant forces cancel those that the first relaxation left.", "program": "Our DFT code (PAW, 500 eV)", "known_error": "The permittivity was a median of 4% from measurements at room temperature, on 39 crystals, but four of the five measured above 30 came out 18 to 110% too high. The inverse capacitance failed its check, and in trials on about 40 stacks a thicker film, a tighter relaxation or an electrode's finer k-mesh moved it by up to 0.8 m²/F, but for one that then fell into another structure.", "warnings": ["Some of these results are doubtful; see the notes after them."], "why_null": "The film is too thin or uneven for one permittivity, which varies by 4% in its middle.", "errors_from_the_lines_bend_and_any_leak_alone": {"permittivity": 1.0, "inverse_capacitance_m2_per_F": 0.2}, "static_permittivity": null, "inverse_interface_capacitance_m2_per_F": 6.3, "added_oxide_thickness_A": 2.2, "notes_on_the_results": {"warnings": ["The gate stack's results may be inaccurate because the permittivity varies by 4.2% near the middle of the film. Use a thicker film of one material.", "So high a permittivity rests on a soft mode, and is very sensitive to the lattice and the temperature."]}}, "with_frozen_ions": {"method": "r²SCAN+rVV10, on 3×3 k-points with 0.026 eV of Fermi–Dirac smearing. A charged sheet over the film draws in 3×10¹² electrons per cm², and the values come from a straight line through the potential's change in the film. The ions are frozen.", "program": "Our DFT code (PAW, 500 eV)", "known_error": "The permittivity was 5% too high on average, against 36 measured crystals. This inverse capacitance wasn't compared with measurements. A k-mesh twice as fine moved it by up to 0.3 m²/F on ten electrodes. VASP repeated it within 0.5 on five of the six stacks that had a value in both codes.", "errors_from_the_lines_bend_and_any_leak_alone": {"permittivity": 0.007, "inverse_capacitance_m2_per_F": 0.06}, "electronic_permittivity": 4.25, "inverse_interface_capacitance_m2_per_F": 10.2, "added_oxide_thickness_A": 3.5}, "bulk_crystal": {"method": "The dielectric response of the film's bulk crystal in r²SCAN+rVV10, along the film's normal, at 0 K and in a fixed cell", "program": "our DFT code", "known_error": "Against measurements, the electronic value was 5% too high on average (41 crystals). The static one was a median of 5% off (43), but up to 60% too high where a mode is soft, and over three times too high in rutile.", "warnings": ["Some of these results are doubtful; see the notes after them."], "pressure_at_this_lattice_GPa": 0.1, "static_permittivity": 36.0, "electronic_permittivity": 4.25, "notes_on_the_results": {"warnings": ["The static dielectric tensor may be off by 0.3% because a polar mode is soft. Rerun with .accuracy('high') and without any SCF tolerance, then compare the two tensors."]}}, "structure": {"about": "As relaxed above. The first 200 atoms are the film's.", "cell_in_the_plane_A": [[-11.735, 0.0], [-5.868, -10.437]], "symbols": "La O O O Y Y O O La O O La O O Y Y O O La O O La O O Y Y O O La O O La O O Y Y O O La O O La O O Y Y O O La O O La O O Y Y O O La O O La O O Y Y O O La O O La O O Y Y O O La O O La O O Y Y O O La O O La O O Y Y O O O La La O O O Y Y O O La O O La O O Y Y O O La O O La O O Y Y O O La O O La O O Y Y O O La O O La O O Y Y O O La O O La O O Y Y O O La O O La O O Y Y O O La O O La O O Y Y O O La O O La O O Y Y O O La O O La O O Y Y O O O La Se W Se Se W Se Se W Se Se W Se Se W Se Se W Se Se W Se Se W Se Se W Se Se W Se Se W Se Se W Se Se W Se", "positions_A": "-11.80 -6.49 36.58; -10.78 -8.53 36.34; -8.10 -6.77 36.28; -6.67 -4.28 35.96; -8.67 -4.82 35.28; -11.71 -10.10 35.25; -10.55 -6.05 34.69; -9.58 -3.03 34.44; -9.06 -8.09 34.48; -6.81 -1.25 34.07; -10.03 -10.26 34.02; -5.89 -3.43 33.91; -6.72 -8.61 33.97; -7.74 -5.55 33.50; -11.80 -6.72 32.84; -8.79 -1.46 33.07; -10.00 -7.85 32.29; -11.05 -4.79 31.95; -11.67 -10.10 31.91; -7.76 -3.00 31.71; -10.58 -1.73 31.65; -8.79 -5.11 31.38; -2.21 0.03 31.43; -7.04 -7.30 31.05; -8.84 -8.48 30.47; -11.79 -3.24 30.46; -10.61 -9.69 29.84; -9.60 -6.55 29.49; -8.93 -1.39 29.55; -7.04 -4.80 29.26; -9.95 -3.52 29.22; -6.01 -6.92 28.94; -6.65 -1.73 28.95; -7.68 -9.06 28.62; -11.76 -10.25 27.99; -8.84 -5.03 27.97; -9.97 -1.01 27.40; -11.00 -8.32 27.04; -11.69 -3.12 27.01; -7.70 -6.59 26.81; -10.66 -5.24 26.69; -8.73 -8.70 26.53; -8.08 -3.52 26.45; -7.02 -0.44 26.15; -8.85 -1.58 25.54; -11.77 -6.80 25.50; -10.67 -2.73 24.90; -9.60 -10.07 24.59; -8.93 -4.88 24.51; -7.03 -8.37 24.36; -9.97 -6.99 24.19; -5.99 -0.05 24.06; -6.67 -5.29 23.97; -7.74 -2.21 23.67; -11.78 -3.34 23.03; -8.84 -8.56 23.06; -9.95 -4.48 22.41; -11.02 -1.41 22.12; -11.67 -6.65 22.03; -7.73 -10.12 21.86; -10.64 -8.77 21.75; -8.76 -1.82 21.57; -8.07 -7.05 21.52; -7.03 -3.91 21.17; -8.82 -5.11 20.57; -11.79 -10.33 20.60; -10.61 -6.30 19.94; -9.59 -3.19 19.61; -8.94 -8.46 19.63; -7.02 -1.41 19.35; -9.98 -0.12 19.28; -6.00 -3.54 19.01; -6.66 -8.81 19.07; -7.67 -5.65 18.72; -11.78 -6.88 18.10; -8.86 -1.68 18.10; -10.01 -8.10 17.54; -11.00 -4.96 17.13; -11.70 -10.27 17.19; -7.64 -3.19 16.92; -10.69 -1.91 16.84; -8.72 -5.26 16.64; -8.11 -0.13 16.62; -7.08 -7.50 16.30; -8.88 -8.65 15.75; -11.71 -3.46 15.50; -10.66 -9.84 15.07; -9.63 -6.74 14.60; -8.80 -1.49 14.64; -7.11 -5.09 14.55; -9.74 -3.67 14.49; -6.13 -7.27 14.10; -6.62 -1.89 14.12; -7.60 -9.36 13.98; -5.72 -0.10 13.25; -8.78 -5.24 13.29; -9.60 -0.62 12.61; -10.97 -8.58 12.34; -7.80 -6.82 12.27; -8.79 -8.91 12.07; -5.94 -6.49 36.58; -4.91 -8.53 36.34; -13.97 -6.77 36.28; -12.54 -4.28 35.96; -2.80 -4.82 35.29; -5.85 -10.10 35.25; -4.68 -6.05 34.69; -3.71 -3.03 34.44; -14.92 -8.09 34.48; -0.95 -1.25 34.07; -15.90 -10.26 34.02; -11.76 -3.43 33.91; -12.58 -8.61 33.97; -13.61 -5.55 33.50; -5.94 -6.72 32.84; -2.92 -1.46 33.07; -15.86 -7.84 32.29; -5.18 -4.79 31.95; -5.80 -10.09 31.91; -1.89 -3.00 31.71; -4.71 -1.73 31.65; -14.65 -5.11 31.38; -8.07 0.03 31.43; -12.91 -7.29 31.05; -14.70 -8.48 30.47; -5.92 -3.24 30.46; -16.48 -9.69 29.84; -3.73 -6.55 29.49; -3.07 -1.38 29.55; -12.90 -4.79 29.26; -4.08 -3.51 29.21; -11.87 -6.91 28.94; -12.52 -1.73 28.95; -13.54 -9.06 28.62; -5.89 -10.26 27.99; -2.98 -5.03 27.97; -4.10 -1.01 27.39; -5.13 -8.31 27.04; -5.82 -3.12 27.00; -13.57 -6.59 26.81; -4.79 -5.23 26.69; -14.60 -8.70 26.53; -2.21 -3.52 26.45; -1.16 -0.43 26.15; -2.98 -1.58 25.53; -5.90 -6.80 25.50; -4.80 -2.72 24.90; -15.47 -10.08 24.60; -3.06 -4.88 24.51; -12.90 -8.37 24.37; -4.10 -7.00 24.20; -0.12 -0.04 24.05; -12.53 -5.29 23.97; -1.86 -2.20 23.66; -5.91 -3.35 23.03; -14.70 -8.57 23.06; -4.09 -4.49 22.42; -5.15 -1.40 22.12; -5.80 -6.67 22.04; -13.60 -10.13 21.88; -16.51 -8.78 21.76; -2.89 -1.80 21.56; -13.93 -7.05 21.52; -12.89 -3.94 21.18; -2.96 -5.11 20.57; -5.91 -10.34 20.59; -4.74 -6.32 19.95; -3.73 -3.20 19.62; -14.82 -8.44 19.62; -1.15 -1.43 19.38; -4.10 -0.14 19.32; -11.86 -3.55 19.02; -12.55 -8.81 19.07; -13.55 -5.66 18.72; -5.91 -6.88 18.10; -2.98 -1.69 18.12; -15.85 -8.05 17.50; -5.13 -4.98 17.11; -5.85 -10.24 17.16; -13.51 -3.20 16.93; -4.81 -1.94 16.86; -14.58 -5.26 16.63; -2.25 -0.13 16.65; -12.96 -7.45 16.27; -14.71 -8.65 15.74; -5.85 -3.47 15.49; -16.51 -9.80 15.03; -15.46 -6.88 14.34; -2.98 -1.51 14.69; -12.95 -5.09 14.54; -3.86 -3.74 14.53; -11.96 -7.26 14.08; -12.54 -1.92 14.13; -13.43 -9.30 13.91; -11.62 -0.15 13.27; -14.58 -5.21 13.24; -3.72 -0.69 12.63; -5.36 -8.63 12.26; -13.59 -6.76 12.16; -14.85 -8.74 12.18; -9.19 -5.17 6.02; -9.65 -3.32 7.70; -9.21 -5.20 9.36; -10.11 -8.39 6.00; -10.56 -6.51 7.66; -10.13 -8.39 9.27; -5.13 -1.21 6.01; -11.45 -9.77 7.65; -5.15 -1.17 9.37; -12.37 -5.97 6.01; -12.81 -4.14 7.71; -12.36 -6.01 9.37; -13.27 -9.20 6.00; -13.70 -7.33 7.68; -13.25 -9.22 9.31; -8.30 -2.00 6.02; -8.75 -0.13 7.66; -8.31 -1.97 9.36; -15.53 -6.78 6.02; -4.24 -4.93 7.71; -15.53 -6.81 9.35; -16.44 -10.02 6.00; -5.14 -8.15 7.67; -16.42 -10.01 9.34; -11.46 -2.79 6.03; -11.90 -0.92 7.69; -11.46 -2.78 9.37; -6.94 -7.59 6.01; -7.39 -5.74 7.70; -6.93 -7.61 9.36; -1.99 -0.40 6.02; -8.28 -8.94 7.66; -1.98 -0.37 9.35; -2.89 -3.59 6.05; -3.34 -1.73 7.71; -2.88 -3.59 9.38; -6.04 -4.39 6.04; -6.49 -2.52 7.70; -6.06 -4.39 9.38"}, "run_times": ["structure search with the learned potential PET-MAD and D3 (278 atoms): 561 s on 16 vCPUs (AMD EPYC).", "r²SCAN+rVV10 relaxation of the stack in our DFT code (239 atoms): 1,045 s on 32 vCPUs (AMD EPYC).", "r²SCAN+rVV10 gating of the stack with frozen ions in our DFT code (239 atoms): 1,416 s on 60 vCPUs (Intel Xeon).", "r²SCAN+rVV10 gating of the stack with relaxed ions in our DFT code (239 atoms): 8,391 s on 60 vCPUs (Intel Xeon).", "r²SCAN+rVV10 dielectric response of the bulk crystal in our DFT code (20 atoms): 136 s on 16 vCPUs (AMD EPYC)."]}